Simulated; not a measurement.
{"reaction": "Te(NiPr2)2 → Te(NiPr2) + NiPr2", "what": "Loss of NiPr2 from bis(diisopropylamido)tellurium as a radical, in the gas", "ligands": {"NiPr2": "diisopropylamido"}, "about": "Each species is calculated as one uncharged molecule in vacuum, in its lowest form found, whatever its form in a real solid, liquid or vapour. Molecules are chosen to fill series, and some have never been made.", "series": ["Loss of NiPr2 from M(NiPr2)2 as a radical, in the gas", "Loss of X from TeX2 as a radical, in the gas", "Loss of NiPr2 from Te(NiPr2)Z as a radical, in the gas"], "method": {"program": "The DFT code, in Gaussian basis sets, with all electrons and scalar relativity (X2C).", "structures": "Shapes, conformers and spins were searched with the learned potential OrbMol-v2. The lowest few of each spin were then relaxed in PBE0-D3(BJ), which also gave the harmonic vibrations. That used x2c-TZVPPall on C and H, and the energies' basis on other atoms.", "energies": "Single points on those structures, each with a search for lower electronic states, in x2c-TZVPPall (quadruple zeta from K on) with added diffuse functions, and with no counterpoise correction. Open shells are unrestricted, and so is a singlet where that lowers it. Each species has the spin that is lowest in ωB97M-V, which is the main method. ωB97M(2) is a double hybrid.", "CCSD(T)": "On restricted Hartree–Fock orbitals, in x2c-TZVPPall, plus MP2's change on going to x2c-QZVPPall with added diffuse functions. Hf to Hg instead have cc-pwCVTZ-PP and cc-pwCVQZ-PP, with core potentials. The valence is correlated, with any shells just under it, and the rest is frozen. It isn't extrapolated to a complete basis.", "thermal_terms": "An ideal gas at 1 bar, of rigid rotors with PBE0-D3(BJ)'s unscaled harmonic vibrations. The entropy of modes under about 100 cm⁻¹ is damped by Grimme's formula. Only one conformer counts, so entropies and free energies of floppy molecules are rough. All the methods share these terms, and the spin–orbit shift.", "charges_and_bond_orders": "Intrinsic charges and spin populations come from the DFT code's own form of intrinsic atomic orbitals, and bond orders are Wiberg–Mayer indices in similar orbitals.", "spin_orbit_coupling": "Its shift is that of self-consistent two-component PBE0, in a triple-zeta basis with spin–orbit core potentials on heavy atoms. A light degenerate radical has its first-order lowering instead, and a free F, Cl or Br atom has its hydride's shift plus that lowering (an atom's from the DFT code's built-in PBE atom)."}, "check_against_measurements": "This reaction counts as unchecked, as the check had too few cases like it. On 36 measured main-group bond enthalpies (nearly all to H, halogens or alkyls, and none of them to Ga or In), ωB97M-V is off by a mean of 10 kJ/mol (3.1%), and passes the marks that were set beforehand.", "check_of_the_search": "Of 139 random reactions that were searched again, with 2.5 times the effort and other random starts, 0 of 263 species and 2 of 32 saddles came out over 4 kJ/mol lower. The largest fall in a barrier was 41 kJ/mol (13%). The reaction enthalpies moved by a mean of 0.1 kJ/mol (0.04%). That leaves out 1 whose repeat hadn't ended.", "products_less_reactants": {"enthalpy_at_298_K_kJ_per_mol": {"ωB97M-V": 163.0, "PBE0-D3(BJ)": 152.5, "r²SCAN-D4": 132.9, "ωB97M(2)": 169.0, "CCSD(T)": 167.1}, "agreement": "The 5 values agree on its sign. They span 36 kJ/mol, or 22% of ωB97M-V's.", "its_parts_kJ_per_mol": {"ωB97M-V electronic energy": 175.0, "spin–orbit shift": -3.9, "PBE0-D3(BJ) zero-point energy": -7.9, "heating to 298 K": -0.2}, "PBE0-D3(BJ)_entropy_at_298_K_J_per_mol_K": 207, "ωB97M-V_Gibbs_energy_at_1_bar_kJ_per_mol": {"298 K": 101, "500 K": 57, "700 K": 14}, "D3(BJ)_dispersion's_part_of_PBE0's_value_kJ_per_mol": 32.5}, "the_broken_bond_in_PBE0-D3(BJ)": {"ligand": "NiPr2", "distances_Å": {"Te–N": 1.999}, "bond_order": 0.88, "relaxed_force_constant_N_per_m": 257, "ligand's_intrinsic_charge_e": -0.31, "ligand's_Bader_charge_e": -0.47, "electronic_energy_to_part_the_unrelaxed_fragments_kJ_per_mol": 185, "their_relaxation_afterwards_kJ_per_mol": {"the rest": -1, "the ligand": -21}}, "ceilings_on_the_rate": {"method": "A rough ceiling, as no path was searched: the equilibrium constant, times the rate at which the two products would rejoin if every collision of hard spheres 5 Å across did so, and at most kT/h. A barrier to rejoining, a change of spin or the need to line up makes the real rate lower, perhaps by powers of ten. It's the forward rate alone, in the high-pressure limit, so a small molecule at a reactor's pressure can be far slower, and a surface far faster. The rates aren't checked against measurements, and an error of 10 kJ/mol changes one 8-fold at 300 °C. The methods share their entropies, whose error can be tenfold too, and isn't in the spread.", "200 °C": {"log10_of_the_rate_per_s": {"ωB97M-V": 2.7, "PBE0-D3(BJ)": 3.8, "r²SCAN-D4": 6.0, "ωB97M(2)": 2.0, "CCSD(T)": 2.2}, "spread_across_methods_in_powers_of_ten": 4.0, "in_ωB97M-V": {"set_by": "the products' parting", "ΔH_kJ_per_mol": 161, "log10_of_the_prefactor_of_exp(−ΔH/RT)_per_s": 20.4}}, "300 °C": {"log10_of_the_rate_per_s": {"ωB97M-V": 5.8, "PBE0-D3(BJ)": 6.8, "r²SCAN-D4": 8.6, "ωB97M(2)": 5.3, "CCSD(T)": 5.5}, "spread_across_methods_in_powers_of_ten": 3.3, "in_ωB97M-V": {"set_by": "the products' parting", "ΔH_kJ_per_mol": 159, "log10_of_the_prefactor_of_exp(−ΔH/RT)_per_s": 20.4}}, "400 °C": {"log10_of_the_rate_per_s": {"ωB97M-V": 8.0, "PBE0-D3(BJ)": 8.9, "r²SCAN-D4": 10.4, "ωB97M(2)": 7.6, "CCSD(T)": 7.7}, "spread_across_methods_in_powers_of_ten": 2.8, "in_ωB97M-V": {"set_by": "the products' parting", "ΔH_kJ_per_mol": 158, "log10_of_the_prefactor_of_exp(−ΔH/RT)_per_s": 20.3}}}, "species": [{"species": "Te(NiPr2)2", "name": "bis(diisopropylamido)tellurium", "formula": "C12H28N2Te", "spin": "singlet", "starts_relaxed": {"by the learned potential": 68, "by DFT, until clearly higher": 2}, "in_PBE0-D3(BJ)": {"bonds_to_the_centre": [{"ligand": "NiPr2", "count": 2, "distances_Å": {"Te–N": 1.994}, "bond_order": 0.89, "relaxed_force_constant_N_per_m": 287, "ligand's_intrinsic_charge_e": -0.29}], "angles_degrees": {"N–Te–N": [106]}, "centre's_charge_e": {"intrinsic": 0.6, "Bader": 0.94}, "dipole_moment_D": 0.84, "highest_filled_level_eV": -5.79, "orbital_gap_eV": 5.5, "zero_point_energy_kJ_per_mol": 1021.7, "entropy_at_298_K_J_per_mol_K": 616, "strongest_harmonic_infrared_bands_[cm⁻¹,km/mol]": [[1185, 86], [1229, 159], [3042, 117], [3051, 86], [3122, 223]], "atoms_Å": "Te 0.000 0.000 0.000; C 2.125 -3.298 -1.191; C 1.737 -1.879 -1.592; C 2.637 -1.356 -2.707; N 1.684 -0.965 -0.455; C 2.916 -0.768 0.305; C 2.819 -1.298 1.727; C 3.382 0.681 0.292; H 3.151 -3.344 -0.818; H 2.060 -3.968 -2.051; H 1.461 -3.671 -0.412; H 0.719 -1.915 -1.989; H 3.676 -1.277 -2.380; H 2.615 -2.029 -3.567; H 2.307 -0.369 -3.032; H 3.681 -1.357 -0.210; H 2.511 -2.344 1.732; H 2.084 -0.724 2.295; H 3.779 -1.214 2.241; H 3.499 1.039 -0.732; H 2.654 1.320 0.796; H 4.339 0.786 0.809; C -0.437 -2.257 3.449; C -0.838 -0.977 2.724; C -2.077 -0.351 3.355; N -0.977 -1.180 1.285; C -2.024 -2.094 0.835; C -1.472 -3.232 -0.006; C -3.163 -1.385 0.113; H -0.246 -2.052 4.505; H 0.467 -2.679 3.010; H -1.225 -3.012 3.402; H -0.020 -0.263 2.842; H -1.914 -0.164 4.419; H -2.315 0.598 2.871; H -2.947 -1.006 3.266; H -2.444 -2.537 1.743; H -2.262 -3.936 -0.277; H -0.694 -3.772 0.536; H -1.037 -2.844 -0.931; H -3.583 -0.592 0.733; H -2.804 -0.937 -0.817; H -3.961 -2.088 -0.139"}}, {"species": "Te(NiPr2)", "name": "(diisopropylamido)tellurium", "formula": "C6H14NTe", "spin": "doublet", "⟨S²⟩_in_ωB97M-V": 0.756, "starts_relaxed": {"by the learned potential": 32, "by DFT, until clearly higher": 3}, "in_PBE0-D3(BJ)": {"bonds_to_the_centre": [{"ligand": "NiPr2", "count": 1, "distances_Å": {"Te–N": 1.979}, "bond_order": 1.22, "relaxed_force_constant_N_per_m": 350, "ligand's_intrinsic_charge_e": -0.07}], "centre's_charge_e": {"intrinsic": 0.07, "Bader": 0.29}, "centre's_intrinsic_spin_population": 0.65, "dipole_moment_D": 2.55, "highest_filled_level_eV": -5.63, "orbital_gap_eV": 2.9, "zero_point_energy_kJ_per_mol": 511.2, "entropy_at_298_K_J_per_mol_K": 433, "strongest_harmonic_infrared_bands_[cm⁻¹,km/mol]": [[1187, 38], [1218, 44], [1390, 33], [3048, 62], [3134, 125]], "atoms_Å": "Te 0.000 0.000 0.000; C 3.049 -2.577 0.560; C 1.749 -2.113 1.204; C 1.255 -3.089 2.264; N 0.719 -1.833 0.204; C 0.253 -2.946 -0.621; C 0.558 -2.722 -2.094; C -1.224 -3.234 -0.396; H 2.931 -3.536 0.050; H 3.818 -2.703 1.324; H 3.401 -1.842 -0.165; H 1.941 -1.156 1.694; H 1.044 -4.075 1.843; H 2.016 -3.217 3.035; H 0.346 -2.714 2.735; H 0.818 -3.822 -0.291; H 1.624 -2.552 -2.250; H 0.015 -1.849 -2.461; H 0.253 -3.590 -2.682; H -1.427 -3.428 0.658; H -1.824 -2.377 -0.708; H -1.535 -4.103 -0.978"}}, {"species": "NiPr2", "name": "diisopropylaminyl radical", "formula": "C6H14N", "smiles": "CC(C)[N]C(C)C", "spin": "doublet", "⟨S²⟩_in_ωB97M-V": 0.754}], "run_times": ["search over shapes, conformers and spins, with the learned potential OrbMol-v2, 3 runs (21 to 43 atoms): 61 to 679 s each on 4 vCPUs (AMD EPYC).", "PBE0-D3(BJ) relaxations and vibrations, in the DFT code (43 atoms): 931 s on 16 vCPUs (AMD EPYC).", "single points in four functionals, with PBE0's charges and bond orders, in the DFT code (43 atoms): 396 s on 16 vCPUs (AMD EPYC).", "PBE0-D3(BJ) relaxations and vibrations, in the DFT code, 2 runs (21 to 22 atoms): 71 to 755 s each on 8 vCPUs (AMD EPYC).", "single points in four functionals, with PBE0's charges and bond orders, in the DFT code, 2 runs (21 to 22 atoms): 65 to 314 s each on 8 vCPUs (AMD EPYC, Intel Xeon).", "PBE0 single points without and with spin–orbit coupling, in the DFT code (43 atoms): 55 s on 16 vCPUs (AMD EPYC).", "CCSD(T) in a triple-zeta basis, and MP2 in a quadruple-zeta one, in the DFT code, 2 runs (22 to 43 atoms): 71 to 164 s each on one H200.", "PBE0 single points without and with spin–orbit coupling, in the DFT code, 2 runs (21 to 22 atoms): 93 to 158 s each on 8 vCPUs (AMD EPYC).", "CCSD(T) in a triple-zeta basis, and MP2 in a quadruple-zeta one, in the DFT code, in which at least one calculation stopped for want of memory (21 atoms): 104 s on 16 vCPUs (AMD EPYC).", "CCSD(T) in a triple-zeta basis, and MP2 in a quadruple-zeta one, in the DFT code (21 atoms): 586 s on 32 vCPUs (AMD EPYC).", "PBE0-D3(BJ) single points of the two unrelaxed fragments, in the DFT code (22 atoms): 18 s on 16 vCPUs (Intel Xeon)."]}